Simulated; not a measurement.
{"series": "Core levels of the products of the adsorption of AlMe3 on Si₀.₅Ge₀.₅(100)", "what_changes": "how the surface is ended", "about": "These values are gathered from the members' own records, and the series may have further members that aren't given here. A pair of members is compared in the methods that have both. The methods disagree on it if two put it in opposite orders, each by more than any stated margin, and it's otherwise too close to tell if one is within that margin. Signs are counted likewise. A percentage is null where the mean size is within the margin. Agreement between methods doesn't show that they're right.", "quantities": [{"quantity": "Al 2p3/2 binding energy from the clean face's vacuum level, in eV", "methods_and_checks": ["Plane-wave PAW DFT in VASP 6.6.1, as the difference of total energies with and without a core hole, corrected on a surface for the hole's periodic images. Each functional takes the same structure, which r²SCAN+rVV10 in our DFT code relaxed, mostly from a learned potential's proposal. Each element's binding energies are tied to one measured line, so the functionals' agreement on their size shows little, and it's their changes between members that test them. The runs have a frozen core, and on our test molecules r²SCAN's 2p shifts of Al, Si, P and S were on average 6 to 7% larger than all-electron PySCF's, by up to 0.6 eV, and some metals' were off by as large a share or more. A small shift whose initial- and final-state parts nearly cancel can be off by a larger one. A member with unlike atoms of an element gives the sort that its note names. Unless the quantity names an element, that atom can be of another element from one member to the next, as the one that binds comes first. Outside metals each face has its own zero, its vacuum level, so a change of binding energy between faces includes that of their potentials, and spectra wouldn't show it as it stands. Members can differ in their site and coverage, and their own records have the known errors."], "members": [{"member": "bare Si₀.₅Ge₀.₅(100), with buckled dimers (p(2×2))", "note": "2p3/2 of Al in C2H6Al, bonded to 2 C, and to Ge and Si of the surface; its sort is unchecked against measurements", "r²SCAN": 79.04, "HSE06": 79.04, "PBEsol": 78.82}, {"member": "Si₀.₅Ge₀.₅(100)-(2×1), with one Cl on each dimer atom", "note": "2p3/2 of Al in C2H6Al, bonded to 2 C, and to 2 Cl of the surface; its sort is unchecked against measurements", "r²SCAN": 78.94, "HSE06": 78.92, "PBEsol": 78.77}, {"member": "Si₀.₅Ge₀.₅(100)-(2×1), with one H on each dimer atom", "note": "2p3/2 of Al in C2H6Al, bonded to 2 C, and to Ge of the surface; its sort is unchecked against measurements", "r²SCAN": 77.65, "HSE06": 77.6, "PBEsol": 77.57}, {"member": "Si₀.₅Ge₀.₅(100), with OH on each dimer's Si and H on its Ge, on alternate sides of the row", "note": "2p3/2 of Al in C2H6Al, bonded to 2 C, and to O of the surface; its sort is unchecked against measurements", "r²SCAN": 77.82, "HSE06": 77.82, "PBEsol": 77.71}], "agreement": {"margin": 0.1, "all methods": {"on_each_member's_sign": {"agree": 4, "disagree": 0}, "on_each_pair's_order": {"agree": 5, "disagree": 0, "too_close_to_tell": 1}}, "HSE06 against r²SCAN": {"on_each_member's_sign": {"agree": 4, "disagree": 0}, "on_each_pair's_order": {"agree": 5, "disagree": 0, "too_close_to_tell": 1}, "mean_difference": -0.0175, "mean_absolute_difference_as_percent_of_the_mean_size": 0.0, "mean_absolute_difference_in_changes_between_members_as_percent_of_their_mean_size": 3.2}, "PBEsol against r²SCAN": {"on_each_member's_sign": {"agree": 4, "disagree": 0}, "on_each_pair's_order": {"agree": 5, "disagree": 0, "too_close_to_tell": 1}, "mean_difference": -0.145, "mean_absolute_difference_as_percent_of_the_mean_size": 0.2, "mean_absolute_difference_in_changes_between_members_as_percent_of_their_mean_size": 9.1}}}, {"quantity": "shift from free AlMe3's Al bonded to 3 C, in eV", "methods_and_checks": ["Plane-wave PAW DFT in VASP 6.6.1, as the difference of total energies with and without a core hole, corrected on a surface for the hole's periodic images. Each functional takes the same structure, which r²SCAN+rVV10 in our DFT code relaxed, mostly from a learned potential's proposal. Each element's binding energies are tied to one measured line, so the functionals' agreement on their size shows little, and it's their changes between members that test them. The runs have a frozen core, and on our test molecules r²SCAN's 2p shifts of Al, Si, P and S were on average 6 to 7% larger than all-electron PySCF's, by up to 0.6 eV, and some metals' were off by as large a share or more. A small shift whose initial- and final-state parts nearly cancel can be off by a larger one. A member with unlike atoms of an element gives the sort that its note names. Unless the quantity names an element, that atom can be of another element from one member to the next, as the one that binds comes first. Outside metals each face has its own zero, its vacuum level, so a change of binding energy between faces includes that of their potentials, and spectra wouldn't show it as it stands. Members can differ in their site and coverage, and their own records have the known errors."], "members": [{"member": "bare Si₀.₅Ge₀.₅(100), with buckled dimers (p(2×2))", "note": "2p3/2 of Al in C2H6Al, bonded to 2 C, and to Ge and Si of the surface; counted from free AlMe3's Al bonded to 3 C; its sort is unchecked against measurements", "r²SCAN": -0.3, "HSE06": -0.26, "PBEsol": -0.49}, {"member": "Si₀.₅Ge₀.₅(100)-(2×1), with one Cl on each dimer atom", "note": "2p3/2 of Al in C2H6Al, bonded to 2 C, and to 2 Cl of the surface; counted from free AlMe3's Al bonded to 3 C; its sort is unchecked against measurements", "r²SCAN": -0.4, "HSE06": -0.38, "PBEsol": -0.54}, {"member": "Si₀.₅Ge₀.₅(100)-(2×1), with one H on each dimer atom", "note": "2p3/2 of Al in C2H6Al, bonded to 2 C, and to Ge of the surface; counted from free AlMe3's Al bonded to 3 C; its sort is unchecked against measurements", "r²SCAN": -1.69, "HSE06": -1.7, "PBEsol": -1.74}, {"member": "Si₀.₅Ge₀.₅(100), with OH on each dimer's Si and H on its Ge, on alternate sides of the row", "note": "2p3/2 of Al in C2H6Al, bonded to 2 C, and to O of the surface; counted from free AlMe3's Al bonded to 3 C; its sort is unchecked against measurements", "r²SCAN": -1.52, "HSE06": -1.48, "PBEsol": -1.61}], "agreement": {"margin": 0.1, "all methods": {"on_each_member's_sign": {"agree": 4, "disagree": 0}, "on_each_pair's_order": {"agree": 5, "disagree": 0, "too_close_to_tell": 1}}, "HSE06 against r²SCAN": {"on_each_member's_sign": {"agree": 4, "disagree": 0}, "on_each_pair's_order": {"agree": 5, "disagree": 0, "too_close_to_tell": 1}, "mean_difference": 0.0225, "mean_absolute_difference_as_percent_of_the_mean_size": 2.8, "mean_absolute_difference_in_changes_between_members_as_percent_of_their_mean_size": 3.2}, "PBEsol against r²SCAN": {"on_each_member's_sign": {"agree": 4, "disagree": 0}, "on_each_pair's_order": {"agree": 5, "disagree": 0, "too_close_to_tell": 1}, "mean_difference": -0.118, "mean_absolute_difference_as_percent_of_the_mean_size": 12.0, "mean_absolute_difference_in_changes_between_members_as_percent_of_their_mean_size": 8.9}}}, {"quantity": "C 1s binding energy from the clean face's vacuum level, in eV", "methods_and_checks": ["Plane-wave PAW DFT in VASP 6.6.1, as the difference of total energies with and without a core hole, corrected on a surface for the hole's periodic images. Each functional takes the same structure, which r²SCAN+rVV10 in our DFT code relaxed, mostly from a learned potential's proposal. Each element's binding energies are tied to one measured line, so the functionals' agreement on their size shows little, and it's their changes between members that test them. The runs have a frozen core, and on our test molecules r²SCAN's 2p shifts of Al, Si, P and S were on average 6 to 7% larger than all-electron PySCF's, by up to 0.6 eV, and some metals' were off by as large a share or more. A small shift whose initial- and final-state parts nearly cancel can be off by a larger one. A member with unlike atoms of an element gives the sort that its note names. Unless the quantity names an element, that atom can be of another element from one member to the next, as the one that binds comes first. Outside metals each face has its own zero, its vacuum level, so a change of binding energy between faces includes that of their potentials, and spectra wouldn't show it as it stands. Members can differ in their site and coverage, and their own records have the known errors."], "members": [{"member": "bare Si₀.₅Ge₀.₅(100), with buckled dimers (p(2×2))", "note": "1s of C in CH3, bonded to 3 H, and to Si of the surface; its sort is unchecked against measurements", "r²SCAN": 288.84, "HSE06": 288.81, "PBEsol": 288.83}, {"member": "Si₀.₅Ge₀.₅(100)-(2×1), with one Cl on each dimer atom", "note": "1s of C in CH3, bonded to 3 H, and to Si of the surface; its sort is unchecked against measurements", "r²SCAN": 289.19, "HSE06": 289.23, "PBEsol": 289.16}, {"member": "Si₀.₅Ge₀.₅(100)-(2×1), with one H on each dimer atom", "note": "1s of C in CH3, bonded to 3 H, and to Si of the surface; its sort is unchecked against measurements", "r²SCAN": 288.84, "HSE06": 288.84, "PBEsol": 288.82}, {"member": "Si₀.₅Ge₀.₅(100), with OH on each dimer's Si and H on its Ge, on alternate sides of the row", "note": "1s of C in CH3, bonded to 3 H, and to Si of the surface; its sort is unchecked against measurements", "r²SCAN": 288.54, "HSE06": 288.57, "PBEsol": 288.55}], "agreement": {"margin": 0.1, "all methods": {"on_each_member's_sign": {"agree": 4, "disagree": 0}, "on_each_pair's_order": {"agree": 5, "disagree": 0, "too_close_to_tell": 1}}, "HSE06 against r²SCAN": {"on_each_member's_sign": {"agree": 4, "disagree": 0}, "on_each_pair's_order": {"agree": 5, "disagree": 0, "too_close_to_tell": 1}, "mean_difference": 0.01, "mean_absolute_difference_as_percent_of_the_mean_size": 0.0, "mean_absolute_difference_in_changes_between_members_as_percent_of_their_mean_size": 12.3}, "PBEsol against r²SCAN": {"on_each_member's_sign": {"agree": 4, "disagree": 0}, "on_each_pair's_order": {"agree": 5, "disagree": 0, "too_close_to_tell": 1}, "mean_difference": -0.0125, "mean_absolute_difference_as_percent_of_the_mean_size": 0.0, "mean_absolute_difference_in_changes_between_members_as_percent_of_their_mean_size": 6.7}}}, {"quantity": "shift from free AlMe3's C bonded to 3 H and Al, in eV", "methods_and_checks": ["Plane-wave PAW DFT in VASP 6.6.1, as the difference of total energies with and without a core hole, corrected on a surface for the hole's periodic images. Each functional takes the same structure, which r²SCAN+rVV10 in our DFT code relaxed, mostly from a learned potential's proposal. Each element's binding energies are tied to one measured line, so the functionals' agreement on their size shows little, and it's their changes between members that test them. The runs have a frozen core, and on our test molecules r²SCAN's 2p shifts of Al, Si, P and S were on average 6 to 7% larger than all-electron PySCF's, by up to 0.6 eV, and some metals' were off by as large a share or more. A small shift whose initial- and final-state parts nearly cancel can be off by a larger one. A member with unlike atoms of an element gives the sort that its note names. Unless the quantity names an element, that atom can be of another element from one member to the next, as the one that binds comes first. Outside metals each face has its own zero, its vacuum level, so a change of binding energy between faces includes that of their potentials, and spectra wouldn't show it as it stands. Members can differ in their site and coverage, and their own records have the known errors."], "members": [{"member": "bare Si₀.₅Ge₀.₅(100), with buckled dimers (p(2×2))", "note": "1s of C in CH3, bonded to 3 H, and to Si of the surface; counted from free AlMe3's C bonded to 3 H and Al; its sort is unchecked against measurements", "r²SCAN": -0.61, "HSE06": -0.67, "PBEsol": -0.71}, {"member": "Si₀.₅Ge₀.₅(100)-(2×1), with one Cl on each dimer atom", "note": "1s of C in CH3, bonded to 3 H, and to Si of the surface; counted from free AlMe3's C bonded to 3 H and Al; its sort is unchecked against measurements", "r²SCAN": -0.27, "HSE06": -0.25, "PBEsol": -0.38}, {"member": "Si₀.₅Ge₀.₅(100)-(2×1), with one H on each dimer atom", "note": "1s of C in CH3, bonded to 3 H, and to Si of the surface; counted from free AlMe3's C bonded to 3 H and Al; its sort is unchecked against measurements", "r²SCAN": -0.62, "HSE06": -0.64, "PBEsol": -0.73}, {"member": "Si₀.₅Ge₀.₅(100), with OH on each dimer's Si and H on its Ge, on alternate sides of the row", "note": "1s of C in CH3, bonded to 3 H, and to Si of the surface; counted from free AlMe3's C bonded to 3 H and Al; its sort is unchecked against measurements", "r²SCAN": -0.91, "HSE06": -0.91, "PBEsol": -0.99}], "agreement": {"margin": 0.1, "all methods": {"on_each_member's_sign": {"agree": 4, "disagree": 0}, "on_each_pair's_order": {"agree": 5, "disagree": 0, "too_close_to_tell": 1}}, "HSE06 against r²SCAN": {"on_each_member's_sign": {"agree": 4, "disagree": 0}, "on_each_pair's_order": {"agree": 5, "disagree": 0, "too_close_to_tell": 1}, "mean_difference": -0.015, "mean_absolute_difference_as_percent_of_the_mean_size": 4.1, "mean_absolute_difference_in_changes_between_members_as_percent_of_their_mean_size": 13.5}, "PBEsol against r²SCAN": {"on_each_member's_sign": {"agree": 4, "disagree": 0}, "on_each_pair's_order": {"agree": 5, "disagree": 0, "too_close_to_tell": 1}, "mean_difference": -0.1, "mean_absolute_difference_as_percent_of_the_mean_size": 16.6, "mean_absolute_difference_in_changes_between_members_as_percent_of_their_mean_size": 5.2}}}, {"quantity": "shift from the substrate's own line, of a surface atom that the species has changed, in eV", "methods_and_checks": ["Plane-wave PAW DFT in VASP 6.6.1, as the difference of total energies with and without a core hole, corrected on a surface for the hole's periodic images. Each functional takes the same structure, which r²SCAN+rVV10 in our DFT code relaxed, mostly from a learned potential's proposal. Each element's binding energies are tied to one measured line, so the functionals' agreement on their size shows little, and it's their changes between members that test them. The runs have a frozen core, and on our test molecules r²SCAN's 2p shifts of Al, Si, P and S were on average 6 to 7% larger than all-electron PySCF's, by up to 0.6 eV, and some metals' were off by as large a share or more. A small shift whose initial- and final-state parts nearly cancel can be off by a larger one. A member with unlike atoms of an element gives the sort that its note names. Unless the quantity names an element, that atom can be of another element from one member to the next, as the one that binds comes first. Outside metals each face has its own zero, its vacuum level, so a change of binding energy between faces includes that of their potentials, and spectra wouldn't show it as it stands. Members can differ in their site and coverage, and their own records have the known errors."], "members": [{"member": "bare Si₀.₅Ge₀.₅(100), with buckled dimers (p(2×2))", "note": "2p3/2 of surface Si bonded to 3 Ge, and to C of the species; its sort is unchecked against measurements", "r²SCAN": 0.14, "HSE06": 0.14, "PBEsol": 0.12}, {"member": "Si₀.₅Ge₀.₅(100)-(2×1), with one Cl on each dimer atom", "note": "2p3/2 of surface Si bonded to Si and 2 Ge, and to C of the species; its sort is unchecked against measurements", "r²SCAN": 0.09, "HSE06": 0.08, "PBEsol": 0.07}, {"member": "Si₀.₅Ge₀.₅(100)-(2×1), with one H on each dimer atom", "note": "2p3/2 of surface Si bonded to H, Si and Ge, and to C of the species; its sort is unchecked against measurements", "r²SCAN": 0.71, "HSE06": 0.71, "PBEsol": 0.59}, {"member": "Si₀.₅Ge₀.₅(100), with OH on each dimer's Si and H on its Ge, on alternate sides of the row", "note": "2p3/2 of surface Si bonded to Si and 2 Ge, and to C of the species; its sort is unchecked against measurements", "r²SCAN": 0.27, "HSE06": 0.27, "PBEsol": 0.24}], "agreement": {"margin": 0.1, "all methods": {"on_each_member's_sign": {"agree": 3, "disagree": 0, "too_close_to_tell": 1}, "on_each_pair's_order": {"agree": 5, "disagree": 0, "too_close_to_tell": 1}}, "HSE06 against r²SCAN": {"on_each_member's_sign": {"agree": 3, "disagree": 0, "too_close_to_tell": 1}, "on_each_pair's_order": {"agree": 5, "disagree": 0, "too_close_to_tell": 1}, "mean_difference": -0.0025, "mean_absolute_difference_as_percent_of_the_mean_size": 0.8, "mean_absolute_difference_in_changes_between_members_as_percent_of_their_mean_size": 1.5}, "PBEsol against r²SCAN": {"on_each_member's_sign": {"agree": 3, "disagree": 0, "too_close_to_tell": 1}, "on_each_pair's_order": {"agree": 5, "disagree": 0, "too_close_to_tell": 1}, "mean_difference": -0.0475, "mean_absolute_difference_as_percent_of_the_mean_size": 15.7, "mean_absolute_difference_in_changes_between_members_as_percent_of_their_mean_size": 15.6}}}]}